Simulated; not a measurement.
{"formula": "AcThPt2", "space_group": "R-3m", "property": "Bader charges", "method": {"name": "r²SCAN, with Bader's analysis of the density", "program": "our DFT code", "known_error": "In our tests on over 100 crystals, our DFT code's and VASP's mean charges of an element differed by 0.01 e in the median, and by about 0.3 e at most, in perchlorates, where our DFT code's match a calculation with all the electrons."}, "notes": ["A Bader charge is not an oxidation state: in a salt it's usually smaller, and in an alloy it also counts how the atoms share the space.", "Our own script averages the atoms' charges, and gives any maximum of the density on a bond between two like atoms of a non-metal or metalloid to those atoms.", "Electrons between the atoms, as in an electride, count as an atom's unless the density has a maximum there.", "The values leave out spin–orbit coupling."], "values": {"mean_charges_e": {"Ac": 1.66, "Th": 1.89, "Pt": -1.77}, "mean_basin_volumes_Å3": {"Ac": 25.3, "Th": 22.2, "Pt": 32.0}}, "structure": {"cell": {"a": 4.272, "c": 21.164}, "sites": [["Ac", "3a", 0, 0, 0], ["Th", "3b", 0, 0, 0.5], ["Pt", "6c", 0, 0, 0.2427]], "relaxed_in": "r²SCAN", "starting_structure": "a calculated one from the Alexandria database"}, "ground_state": {"method": "r²SCAN", "program": "our DFT code", "energy_above_hull_meV_per_atom": 0, "magnetic_order": "none"}, "run_times": {"this_property": ["Our DFT code, r²SCAN single point with Bader charges (4 atoms, 2,048 k-points): 30 s on 4 vCPUs (Intel Xeon)."]}}